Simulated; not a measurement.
{"formula": "Ta2NbB4", "space_group": "Immm", "property": "orbital make-up of the electronic states", "method": {"name": "r²SCAN, with Löwdin's projections of the states", "program": "our DFT code", "known_error": "In our tests on 61 crystals, our DFT code and VASP agreed within 0.05 eV on a centre and 1 point on a share nine times in ten, but another choice of orbitals often changes a share by 10 to 60% of itself, and typically moves a centre by 0.1 eV, or by 0.3 for an early metal's d and 0.7 for a metal's p."}, "notes": ["Our DFT code projects the states on free atoms' orbitals, made orthogonal by Löwdin's method, and our own script averages over energy, so counts and shares are approximate.", "A shell's centre is the mean energy of the middle 80% of its filled states, over all its element's atoms, and its marks are the means around their 10% and 90% points. Its count includes its share of the bonds, so a formally empty shell has one too.", "Energies are from the Fermi level, and states are counted down to −17 eV. A shell may have gaps between its marks, so its centre is a mean and needn't be a level. Weight in a distant band can pull a mark far out, and the centre too.", "Densities of states are of both spins, and are converged to about 5%, except beside narrow peaks and in dips. Those at the Fermi level are averaged over about 0.1 eV, so beside a steep edge they take in its tail.", "The rest of the states lies in shells that aren't named, such as most elements' outer s, or in no orbital, as between the atoms. Most metals' empty p shells aren't projected on, so their neighbours' counts and shares take in part of that weight.", "These states are calculated without spin–orbit coupling, which would split Ta 5d."], "values": {"filled_shells": {"Ta 5d": {"electrons_per_atom": 4.0, "centre_eV": -3.76, "lower_mark_eV": -8.0, "upper_mark_eV": -1.1}, "Nb 4d": {"electrons_per_atom": 4.1, "centre_eV": -4.42, "lower_mark_eV": -9.8, "upper_mark_eV": -1.1}, "B 2p": {"electrons_per_atom": 2.5, "centre_eV": -5.58, "lower_mark_eV": -10.0, "upper_mark_eV": -2.9}}, "states_at_the_fermi_level_per_eV_per_atom": 0.25, "mean_states_per_eV_per_atom_in_ranges_from_the_fermi_level": {"−1.5 to 0 eV": 0.18, "−0.3 to 0 eV": 0.25, "0 to 0.3 eV": 0.29, "0 to 1.5 eV": 0.34}, "shares_at_the_fermi_level_percent": {"Ta 5d": 51, "Nb 4d": 31, "B 2p": 16, "the rest": 3}, "states_at_the_fermi_level_per_eV_per_atom_of_its_element": {"Ta 5d": 0.45, "Nb 4d": 0.54, "B 2p": 0.069}}, "structure": {"cell": {"a": 3.137, "b": 3.295, "c": 14.027}, "sites": [["Ta", "4i", 0, 0, 0.1852], ["Nb", "2b", 0, 0.5, 0.5], ["B", "4i", 0, 0, 0.3662], ["B", "4j", 0.5, 0, 0.4356]], "relaxed_in": "r²SCAN", "starting_structure": "a calculated one, made by putting other elements into a structure from the Materials Project or the Crystallography Open Database and relaxing it with the learned potential PET-OMat"}, "ground_state": {"method": "r²SCAN", "program": "our DFT code", "energy_above_hull_meV_per_atom": 0, "magnetic_order": "none"}, "notes_on_the_results": {"notes": ["Within 1.5 eV of the Fermi level the density of states, per eV and atom and averaged over about 0.1 eV, is highest (0.42) at +1.25 eV. Within 1.5 eV of the Fermi level it is lowest (0.086) at −0.90 eV."]}, "run_times": {"this_property": ["Our DFT code, r²SCAN single point with density of states (7 atoms, 12×12×12 k-mesh, 21×21×21 k-mesh for the density of states): 31 s on 16 vCPUs (AMD EPYC)."]}}